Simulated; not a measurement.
{"formula": "NaAlH4", "space_group": "I4_1/a", "property": "elastic stiffness", "method": {"name": "r²SCAN, from the stresses under strains of about 1% with the atoms relaxed, at 0 K", "program": "dft", "known_error": "In our tests of r²SCAN on semiconductors and insulators without moments, the bulk modulus was typically 6% from the measured one (167 crystals), and the shear modulus 4%, mostly too high (57)."}, "notes": ["The constants are the independent ones, in Voigt's notation, with x along a and y in the plane of a and b.", "The first three moduli are a polycrystal's, as Hill's means of Reuss's and Voigt's bounds, and they give the sound speeds and the Debye temperature. The hydrostatic bulk modulus is a single crystal's, in the limit of zero pressure. The minimum conductivity is Cahill's estimate of what vibrations alone would carry in the same solid fully disordered, at high temperature, and isn't the crystal's.", "An elastically stable crystal can still have unstable vibrations.", "The remaining notes are on the crystal's structure and ground state.", "The gap in r²SCAN is typically 20 to 30% too narrow, by our tests."], "caution": "The crystal's structure or ground state is in some doubt; see the notes after the results.", "structure": {"origin_choice": 2, "cell": {"a": 4.957, "c": 11.052}, "sites": [["Na", "4a", 0, 0.25, 0.125], ["Al", "4b", 0, 0.25, 0.625], ["H", "16f", 0.1403, 0.013, 0.7055]], "relaxed_in": "r²SCAN", "starting_structure": "a measured one from the Crystallography Open Database"}, "values": {"bulk_modulus_GPa": 20.6, "shear_modulus_GPa": 14.7, "young_modulus_GPa": 35.6, "poisson_ratio": 0.21, "elastically_stable": true, "elastic_constants_GPa": {"C11": 44.7, "C12": 11.5, "C13": 10.1, "C33": 34.4, "C44": 13.8, "C66": 16.3, "C16": -4.0}, "density_g_per_cm3": 1.32, "hydrostatic_bulk_modulus_GPa": 20.4, "bulk_modulus_bounds_GPa": [20.4, 20.8], "shear_modulus_bounds_GPa": [14.4, 14.9], "universal_anisotropy_index": 0.2, "bulk_over_shear_modulus": 1.41, "young_moduli_along_x_y_z_GPa": [38.5, 38.5, 30.8], "linear_compressibilities_along_x_y_z_per_TPa": [14.1, 14.1, 20.8], "longitudinal_sound_speed_km_per_s": 5.51, "transverse_sound_speed_km_per_s": 3.33, "mean_sound_speed_km_per_s": 3.68, "debye_temperature_K": 488, "minimum_lattice_thermal_conductivity_W_per_m_K": 1.3}, "measured": ["Measured: density 1.28 g/cm³ (tetragonal)."], "ground_state": {"method": "r²SCAN", "program": "dft", "energy_above_hull_meV_per_atom": 0, "magnetic_order": "none"}, "notes_on_the_results": {"notes": ["The remaining notes are on the crystal's structure and ground state.", "Its volume ends 5% smaller than in the measured structure from which it began, which is beyond the usual error.", "Only estimates put some other structures of this formula higher, so one may still be lower. They rest partly on a stored DFT result in the DFT code's r²SCAN, and partly on structures that a learned potential relaxed, and DFT didn't."]}, "run_times": {"this_property": ["r²SCAN relaxation in a fixed cell for the elastic constants, 5 runs (12 atoms, 128 k-points): from 5 s (1 step) to 31 s (4 steps) on 4 vCPUs, summing to 70 s."]}}